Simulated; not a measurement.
{"formula": "BaGd2O4", "space_group": "Pnma", "property": "magnetic ground state among collinear orders", "method": {"name": "r²SCAN", "program": "dft", "known_error": "On compounds whose moments are Gd's in our tests, it told rightly whether a magnet has a net moment or is an antiferromagnet in 74 of 88, and gave a net moment to 14 of the 68 antiferromagnets."}, "notes": ["The moments are spins alone, and a site's is that within a sphere whose radius is about 0.4 of its atom's shortest bond.", "A label such as Gd1 counts that element's sites, in the structure's order.", "The gap in r²SCAN is typically 20 to 30% too narrow, by our tests."], "caution": "Some of these results are doubtful; see the notes after them.", "values": {"magnetic_order": "antiferromagnetic", "kind_of_order_is_decided_in_this_method": true, "net_moment_μB_per_formula_unit": 0.0, "site_moments_μB": {"Gd1": [6.85, -6.85], "Gd2": [6.85, -6.85]}, "list_of_orders": [{"order": "the ground state's order (spins opposed in none of the Gd1–Gd1 pairs at 3.51 Å and all of the Gd2–Gd2 pairs at 3.61 Å)", "energy_meV_per_magnetic_atom": -3.3}, {"order": "spins opposed in all of the Gd1–Gd1 pairs at 3.51 Å, half of the Gd2–Gd2 pairs at 3.61 Å and all of the Gd1–Gd2 pairs at 5.90 Å", "energy_meV_per_magnetic_atom": -3.2}, {"order": "spins opposed in all of the Gd1–Gd1 pairs at 3.51 Å, half of the Gd2–Gd2 pairs at 3.61 Å and none of the Gd1–Gd2 pairs at 5.90 Å", "energy_meV_per_magnetic_atom": -3.2}, {"order": "parallel spins", "energy_meV_per_magnetic_atom": 0}]}, "structure": {"cell": {"a": 10.5, "b": 3.514, "c": 12.259}, "sites": [["Ba", "4c", 0.2475, 0.25, 0.1483], ["Gd", "4c", 0.076, 0.25, 0.3887], ["Gd", "4c", 0.0773, 0.25, 0.8897], ["O", "4c", 0.071, 0.25, 0.575], ["O", "4c", 0.2897, 0.25, 0.8361], ["O", "4c", 0.3816, 0.25, 0.5187], ["O", "4c", 0.4826, 0.25, 0.2829]], "relaxed_in": "r²SCAN", "starting_structure": "a calculated one from the Materials Project"}, "ground_state": {"method": "r²SCAN", "program": "dft", "energy_above_hull_meV_per_atom": 0}, "notes_on_the_results": {"notes": ["By their coarse meshes of k-points, the list's energies can be several meV off.", "An estimate puts this formula's other structure higher. It rests on a stored DFT result in the DFT code's r²SCAN.", "Spins are parallel out to 3.51 Å, and opposed in all of the Gd2–Gd2 pairs at 3.61 Å and in all of the Gd1–Gd1 pairs at 3.62 Å. The spins form alternating (102) layers, 1.8 to 3.5 Å apart.", "This is the lowest state found from 52 collinear starts. The list's distances and energies, per Gd, are from rougher runs with fewer k-points, on the structure relaxed from parallel spins. With the full k-points, and relaxed only where that promised a gain, this state lies 3.3 meV per Gd below parallel spins. The list leaves out further states, from −3.0 up."]}}